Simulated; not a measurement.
{"step": "SiH2Cl2* → SiHCl2* + H*", "covered_by": "F*, 8 in the cell, or 5.1 a nm²", "face": "IrSi(011)", "about": "Part of a network of reactions for the thermal atomic layer deposition of IrSi on itself. The slab was cut from the crystal at rev-vdW-DF2's lattice (a = 5.556, b = 3.295, c = 6.265 Å), and is 7.4 Å thick, with its lowest 50% of atoms held and Si outermost. In rev-vdW-DF2 it had the lowest surface energy, by only 1 to 3%, of 38 endings of 9 low-index faces that aren't polar, each in its smallest cell, at chemical potentials midway between those of the film's equilibria with its two neighbouring solids. In rev-vdW-DF2's tests of this slab with Cl, CO and an adatom, a finer k-mesh than the energies' moved an energy of adsorption by up to 0.03 eV (1.6%), and more held layers by 0.07 eV (4.1%), where the percentages are of those energies' mean size.", "method": "Plane-wave PAW DFT in our DFT code. rev-vdW-DF2 made the structures and vibrations, from starts that learned potentials proposed, and r²SCAN+rVV10, optB88-vdW and RPBE are single points on those structures. optB88-vdW is close kin to rev-vdW-DF2, so their agreement shows little. RPBE has no dispersion, so it binds large fragments too weakly, to the slab and to each other. A star marks what is adsorbed. Energies are electronic, with no zero-point energy unless they say so. PET-MAD ran with D3 dispersion. The slab is Ir48Si48, with its lowest 48 atoms held, in a cell of 1.57 nm² by 25 Å, with a dipole correction. Its k-mesh is 2×2 shifted for structures and 2×2 shifted for energies, which are extrapolated from a Gaussian smearing of 0.2 eV. Each energy had a search for lower electronic states. rev-vdW-DF2's also tested for a magnet, and the other methods have spin only where it found one. In a bond or a structure the slab's atoms are marked (s) and the layer's (l), and z is from the slab's highest atom under the layer alone. Atoms count as bonded within 1.22 times the sum of their covalent radii plus 0.1 Å, and hollows of different stacking aren't told apart. Wavenumbers are with the slab held still, so by the reduced mass the stretch of a bond to one of its atoms is too low, by up to about half where that atom is much the lighter. The layer is held still too, so the stretch of a heavy atom's bond to one of its light atoms can be several times too low. The layer's copies are spectators, and whatever the equation names is added to them. Every structure has that same count, which stay whole on the slab but are arranged anew, and its energy is taken against the layer alone, as its own search arranged it, which needn't be the lowest way. What is added can squeeze the spectators into the rest of a small cell, which can cost more than on a wide face at this coverage. Only a metal atom that is added, bare or in a complex, may bond to spectators, and not if one of its ligands is their like. Any other bond to one counts as another species, and so as another step. Whether such a layer would form, or last at a process's temperature, isn't tested here. Each reactant and product is at its lowest found, in a cell of its own with the whole layer. But SiH2Cl2* was sought by landing the free molecule, so a lower form may lie behind a barrier. A path may pass through such a form, and the values still count from the given one.", "the_layer_alone_in_rev-vdW-DF2": {"copies_by_their_bonds": {"F to 1 Si": 8}}, "search": "The learned potential PET-MAD began 18 scans and 40 guesses with the bonds half made, tried tops in 64 further arrangements of the spectators, and refined the lowest. DFT tried 1 of its lowest paths, and a lower one may exist. Moves between sites, of the spectators too, are taken to be faster than the step.", "known_errors": ["Against 15 barriers of small molecules on Ru, Rh, Ir and NiAl, derived from measurements (three are those of functionals that match molecular beams, one of them RPBE), the mean absolute error was 0.41 eV (46% of the mean size) in rev-vdW-DF2, 0.50 (55%) in r²SCAN+rVV10, 0.35 (39%) in optB88-vdW and 0.16 (18%) in RPBE. On average rev-vdW-DF2 put the 7 from the gas 0.56 eV (77%) too low, the 5 splittings on the surface 0.29 eV (31%) too low and the 3 recombinations 0.28 eV (22%) too high. In rev-vdW-DF2, 29 differences between them of over 0.2 eV (0.87 on average) were 58% off, and 86% had the right sign. So rev-vdW-DF2 missed our pass mark (0.2 eV and 25%, with differences under 50% off and 85% right in sign). RPBE met it. Trends between faces are barely tested. No measured case had a halogen, a precursor or a large ligand, or was on Mo or a silicide.", "That check is of clean faces. Among spectators only two values were checked, water's binding among O on Ru and CO's barrier to burning among O on Rh (with 0.44 of a layer, against the measured 0.5), and the mean absolute error was 0.18 eV (20% of the mean size) in rev-vdW-DF2, 0.33 (37%) in r²SCAN+rVV10, 0.18 (21%) in optB88-vdW and 0.27 (30%) in RPBE. These are too few for a pass.", "A lower arrangement may exist. A fragment that is no step's reactant has seldom had such a start.", "Of 161 random states and tops on covered faces, a search twice as long from another seed found one lower by over 0.1 eV for 29 (18%), by 1.12 eV at most, and only a higher one for 25. It found one for 1 of the 2 that had none.", "In 14 random cases with no spin in the narrower cells, VASP's r²SCAN+rVV10 gave the saddles' heights over their two ends within 0.008 eV of this program's on average (1.0% of their mean size), and 0.04 eV at worst."], "outcome": "The top is a saddle that was converged on DFT's forces, with a negative curvature along its mode. DFT relaxations from its two sides gave the structures before and after it. Those could stop at 0.05 eV/Å, so either may be a shelf and no true minimum.", "top_above_the_reactants_eV": {"covered": {"rev-vdW-DF2": 0.1, "r²SCAN+rVV10": 0.06, "optB88-vdW": 0.16, "RPBE": 0.24, "range": "0.18 eV, 129% of their mean size (0.10 eV without RPBE)"}}, "top_above_the_free_molecule_eV": {"covered": {"rev-vdW-DF2": -0.5, "r²SCAN+rVV10": -0.64, "optB88-vdW": -0.56, "RPBE": 0.47, "range": "1.11 eV, 205% of their mean size (0.14 eV without RPBE)", "signs": "differ, but only by RPBE's"}, "clean": {"rev-vdW-DF2": -0.41, "r²SCAN+rVV10": -0.51, "optB88-vdW": -0.39, "RPBE": 0.37}}, "top_above_the_products_eV": {"covered": {"rev-vdW-DF2": 1.45, "r²SCAN+rVV10": 1.7, "optB88-vdW": 1.32, "RPBE": 0.97, "range": "0.73 eV, 54% of their mean size (0.38 eV without RPBE)"}, "clean": {"rev-vdW-DF2": 1.67, "r²SCAN+rVV10": 1.98, "optB88-vdW": 1.47, "RPBE": 1.48}}, "reaction_energy_eV": {"covered": {"rev-vdW-DF2": -1.34, "r²SCAN+rVV10": -1.64, "optB88-vdW": -1.16, "RPBE": -0.73, "range": "0.91 eV, 75% of their mean size (0.48 eV without RPBE)", "signs": "agree"}}, "rise_of_the_top_from_the_clean_face_eV": {"rev-vdW-DF2": -0.1, "r²SCAN+rVV10": -0.13, "optB88-vdW": -0.16, "RPBE": 0.1, "range": "0.26 eV, 212% of their mean size (0.06 eV without RPBE)", "signs": "differ, but only by RPBE's"}, "rates": {"about": "By transition-state theory, at kT/h over the highest in free energy of the top and the two sides, with no tunnelling, diffusion or count of equivalent paths. Where two fragments meet, a constant is per site, and is to be multiplied by both coverages. The adsorbate's atoms vibrate harmonically on a rigid slab, with imaginary modes and those under 50 cm⁻¹ raised to that, which understates the entropy of what is loosely bound. They leave out the layer's own vibrations and the entropy of its arrangements.", "°C": [200, 300, 400], "forward": {"rev-vdW-DF2_zero_point_change_to_the_top_eV": 0.0, "rev-vdW-DF2_prefactor_over_the_top_at_300_°C_per_s": "1.2e+12", "log10_rate_constant_per_s": {"rev-vdW-DF2": [10.9, 11.1, 11.3], "r²SCAN+rVV10": [11.4, 11.5, 11.6], "optB88-vdW": [10.4, 10.7, 10.9], "RPBE": [9.5, 9.9, 10.2], "range": [1.9, 1.6, 1.4], "range_without_RPBE": [1.0, 0.8, 0.7]}}, "backward": {"rev-vdW-DF2_zero_point_change_to_the_top_eV": -0.02, "rev-vdW-DF2_prefactor_over_the_top_at_300_°C_per_s": "1.9e+13", "log10_rate_constant_per_s": {"rev-vdW-DF2": [-1.9, 0.7, 2.6], "r²SCAN+rVV10": [-4.7, -1.5, 0.7], "optB88-vdW": [-0.6, 1.9, 3.6], "RPBE": [3.1, 4.9, 6.1], "range": [7.8, 6.4, 5.4], "range_without_RPBE": [4.1, 3.4, 2.9]}}, "from_the_gas": {"about": "Of an ideal gas that is trapped at every collision, and then either leaves or takes this step, on 15 sites a nm². It assumes a free way to where the path begins, which may be a ready hole in the layer, so the real chance may be orders of magnitude lower.", "collisions_per_site_and_s_at_10_Pa": [8000.0, 7300.0, 6700.0], "log10_chance_per_collision_if_the_way_in_is_free": {"rev-vdW-DF2": [-0.1, -0.4, -0.8], "r²SCAN+rVV10": [0.0, 0.0, -0.2], "optB88-vdW": [0.0, -0.2, -0.4], "RPBE": [-9.8, -8.7, -8.0], "range": [9.8, 8.7, 7.8], "range_without_RPBE": [0.1, 0.4, 0.6]}}}, "in_rev-vdW-DF2": {"apart": {"SiH2Cl2*": "H to 1 Ir", "SiHCl2*": "Cl to 1 Ir; Si to 1 Ir", "H*": "H to 1 Ir"}, "along_the_path": {"before": {"eV_against_the_top_on_the_structures_mesh": -0.11, "parting_Si2–H4_Å": 1.56, "bonded": "H to 1 Ir"}, "top": {"eV_against_the_top_on_the_structures_mesh": 0.0, "parting_Si2–H4_Å": 1.65, "bonded": "Si to 1 Ir; H to 1 Ir"}, "after": {"eV_against_the_top_on_the_structures_mesh": -0.27, "parting_Si2–H4_Å": 2.26, "bonded": "Si to 1 Ir; H to 2 Ir"}}, "at_the_top": {"bonds_to_the_slab_Å": {"Si2–Ir(s)": [2.89], "H4–Ir(s)": [1.72]}, "own_bonds_Å": {"Cl1–Si2": 2.04, "Si2–H3": 1.47, "Si2–H4": 1.65, "Si2–Cl5": 2.04}, "bader_charge_e": 0.19, "bader_charges_e": {"Cl1": -0.7, "Si2": 2.63, "H3": -0.57, "H4": -0.46, "Cl5": -0.7}, "work_function_eV": {"the_layer_alone": 6.68, "with_it": 6.37}, "wavenumbers_cm-1": "54i 32 66 70 106 166 210 419 483 582 691 791 1073 1696 2279", "to_the_nearest_spectators_Å": ["Si2–F(l) 3.09", "Si2–F(l) 3.10", "Cl5–F(l) 3.18"], "structure_Å": "Cl1 0.00 0.00 2.98; Si2 0.48 -1.84 2.25; H3 1.82 -2.23 2.72; H4 -0.01 -1.52 0.71; Cl5 -0.88 -3.27 2.76; Ir(s) 1.08 -1.86 -0.57; F(l) 2.12 -4.38 1.60; F(l) 3.19 -0.45 1.64; F(l) -2.85 -1.07 1.58"}}, "notes": ["In RPBE the reactant lies above the free molecule at this structure, so barriers and rates from that state mean little there."], "doubts": ["The barrier to getting through the layer from the gas has no estimate here, and may be what limits this step.", "Some of these results are doubtful; see the notes after them."], "notes_on_the_results": {"doubts": ["On PET-MAD 23 of 56 starts of SiH2Cl2* broke up, so it may split where it reaches the slab, as most of those starts put it in a ready hole in the layer. Its state is only the lowest that stayed whole.", "In rev-vdW-DF2 4 of 5 starts of SiHCl2* on the clean face didn't stay as they were. The lowest of those became SiHCl* + Cl*, 0.48 eV below the given state, which may be short-lived."]}, "run_times": ["a search for a fragment's layers with the learned potential PET-MAD (120 atoms): 2,787 s on 16 vCPUs (AMD EPYC).", "anneals by molecular dynamics, and relaxations with a learned potential, and not DFT (104 atoms): 129 s on one shared H100.", "relaxations with a learned potential, and not DFT (104 atoms): 2 s on one shared H100.", "rev-vdW-DF2 relaxation of a slab in our DFT code, 2 runs (104 atoms): 77 to 118 s each on 16 vCPUs (AMD EPYC).", "rev-vdW-DF2 single point on a slab in our DFT code, with a search for lower electronic states, 4 runs (104 to 109 atoms): 55 to 887 s each on 16 vCPUs (AMD EPYC, Intel Xeon).", "a search for a fragment's poses with the learned potential PET-MAD (101 atoms): 698 s on 16 vCPUs (AMD EPYC).", "a search for a step's saddles with the learned potential PET-MAD, 2 runs (101 to 109 atoms): 1,123 to 1,482 s each on 16 vCPUs (AMD EPYC).", "a search for a fragment's poses among spectators with the learned potential PET-MAD (109 atoms): 317 s on 16 vCPUs (AMD EPYC).", "rev-vdW-DF2 search for a saddle and its ends in our DFT code, with the learned potential PET-MAD choosing the steps (109 atoms): 775 s on 16 vCPUs (Intel Xeon).", "r²SCAN+rVV10 single point on a slab in our DFT code, with a search for lower electronic states, 2 runs (104 to 109 atoms): 186 to 221 s each on 16 vCPUs (AMD EPYC, Intel Xeon).", "optB88-vdW single point on a slab in our DFT code, with a search for lower electronic states, 2 runs (104 to 109 atoms): 58 to 83 s each on 16 vCPUs (AMD EPYC).", "RPBE single point on a slab in our DFT code, with a search for lower electronic states, 2 runs (104 to 109 atoms): 46 to 82 s each on 16 vCPUs (Intel Xeon).", "rev-vdW-DF2 force constants of an adsorbate by finite differences in our DFT code (109 atoms): 2,430 s on 16 vCPUs (Intel Xeon)."]}